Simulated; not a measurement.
{"formula": "Li4IrAgSn2", "space_group": "P-4m2", "property": "band gap", "method": {"name": "HSE06, without phonons or spin–orbit coupling", "program": "dft", "known_error": "In our tests HSE06 closed several narrow gaps, of up to 0.3 eV, and an optical one of 0.75 eV. A zero can also be false where the real crystal has a lower symmetry."}, "structure": {"cell": {"a": 4.52, "c": 6.394}, "sites": [["Li", "1a", 0, 0, 0], ["Li", "1c", 0.5, 0.5, 0.5], ["Li", "2g", 0, 0.5, 0.242], ["Ir", "1b", 0.5, 0.5, 0], ["Ag", "1d", 0, 0, 0.5], ["Sn", "2g", 0, 0.5, 0.7724]], "relaxed_in": "r²SCAN", "starting_structure": "a calculated one from the Open Quantum Materials Database"}, "values": {"band_gap_eV": 0.0, "band_gap_with_spin_orbit_eV": null}, "ground_state": {"method": "r²SCAN", "program": "dft", "energy_above_hull_meV_per_atom": 8, "band_gap_eV": 0.0, "band_gap_with_spin_orbit_eV": 0.0, "magnetic_order": "none"}, "notes_on_the_results": {"notes": ["HSE06 with spin–orbit coupling wasn't run, since so plain a metal would have no gap with it either."]}, "run_times": {"this_property": ["HSE06 single point with band energies (8 atoms, 108 k-points, bands at 5 k-points): 34 s on 16 vCPUs (Intel Xeon)."]}}